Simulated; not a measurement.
{"formula": "C13H20O4", "space_group": "C2", "property": "electric field gradients and quadrupole couplings", "method": {"name": "r²SCAN+rVV10", "program": "dft", "known_error": "In our tests on 74 crystals, 83 quadrupole couplings of various elements lay typically 10% from the measured ones, and within 25% four times in five, though small ones can be far off."}, "notes": ["The gradients are for atoms at rest. Vzz is the tensor's principal value of largest size. A coupling is the size of eQVzz/h, for the isotope's tabulated quadrupole moment Q (Stone, IAEA, INDC(NDS)-0833, 2021). A site's number counts its element's sites in the structure's order.", "Our tests had no ²H. Where water or a CH₃, NH₃ or NH₄ group turns, a measured coupling is an average, and can be far smaller.", "The remaining notes are on the crystal's structure and ground state.", "In a crystal of molecules, the gap in r²SCAN+rVV10 was typically 35 to 45% narrower than by G₀W₀ in our tests."], "caution": "Some of these results are doubtful; see the notes after them.", "structure": {"cell": {"a": 9.904, "b": 8.168, "c": 15.777, "beta": 103.79}, "sites": [["C", "4c", 0.0826, 0, 0.1429], ["C", "4c", 0.1155, 0.5659, 0.8742], ["C", "4c", 0.1809, 0.9061, 0.0997], ["C", "4c", 0.1882, 0.444, 0.0214], ["C", "4c", 0.1957, 0.3578, 0.3351], ["C", "4c", 0.2015, 0.3612, 0.4964], ["C", "4c", 0.2019, 0.3635, 0.6571], ["C", "4c", 0.2106, 0.855, 0.4103], ["C", "4c", 0.213, 0.8363, 0.2511], ["C", "4c", 0.2135, 0.861, 0.5723], ["C", "4c", 0.2115, 0.3397, 0.8221], ["C", "4c", 0.2218, 0.8604, 0.7347], ["C", "4c", 0.2391, 0.5206, 0.9464], ["H", "4c", 0.1213, 0.2685, 0.6437], ["H", "4c", 0.1325, 0.5343, 0.051], ["H", "4c", 0.1222, 0.8121, 0.0575], ["H", "4c", 0.1171, 0.3425, 0.9986], ["H", "4c", 0.1237, 0.4618, 0.3259], ["H", "4c", 0.1301, 0.248, 0.3266], ["H", "4c", 0.1301, 0.2563, 0.4852], ["H", "4c", 0.1354, 0.9558, 0.3992], ["H", "4c", 0.1352, 0.4707, 0.4878], ["H", "4c", 0.1433, 0.7548, 0.5621], ["H", "4c", 0.1459, 0.9694, 0.5636], ["H", "4c", 0.1491, 0.7417, 0.4008], ["H", "4c", 0.1478, 0.4811, 0.6531], ["H", "4c", 0.1498, 0.757, 0.7275], ["H", "4c", 0.1562, 0.7205, 0.2463], ["H", "4c", 0.159, 0.9716, 0.7313], ["H", "4c", 0.1631, 0.2235, 0.8314], ["H", "4c", 0.1998, 0.129, 0.0301], ["H", "4c", 0.209, 0.3541, 0.2001], ["H", "4c", 0.2226, 0.9003, 0.9292], ["O", "4c", 0.0041, 0.0988, 0.891], ["O", "4c", 0.0327, 0.6743, 0.8744], ["O", "4c", 0.1024, 0.4635, 0.8056], ["O", "4c", 0.1078, 0.9645, 0.2283]], "relaxed_in": "r²SCAN+rVV10", "starting_structure": "a measured one from the Crystallography Open Database"}, "values": {"sites": {"C1": {"Vzz_1e21_V_per_m2": -3.66, "asymmetry": 0.96}, "C2": {"Vzz_1e21_V_per_m2": -3.97, "asymmetry": 0.88}, "C3": {"Vzz_1e21_V_per_m2": -0.86, "asymmetry": 0.7}, "C4": {"Vzz_1e21_V_per_m2": 1.29, "asymmetry": 0.2}, "C5": {"Vzz_1e21_V_per_m2": -0.44, "asymmetry": 0.63}, "C6": {"Vzz_1e21_V_per_m2": -0.26, "asymmetry": 0.77}, "C7": {"Vzz_1e21_V_per_m2": 0.61, "asymmetry": 0.76}, "C8": {"Vzz_1e21_V_per_m2": -0.49, "asymmetry": 0.98}, "C9": {"Vzz_1e21_V_per_m2": 4.77, "asymmetry": 0.21}, "C10": {"Vzz_1e21_V_per_m2": 0.27, "asymmetry": 0.49}, "C11": {"Vzz_1e21_V_per_m2": 4.73, "asymmetry": 0.29}, "C12": {"Vzz_1e21_V_per_m2": 0.36, "asymmetry": 0.33}, "C13": {"Vzz_1e21_V_per_m2": -1.14, "asymmetry": 0.63}, "H1": {"Vzz_1e21_V_per_m2": 2.71, "asymmetry": 0.03, "isotope": "2H", "quadrupole_coupling_size_MHz": 0.187, "highest_NQR_line_MHz": 0.142}, "H2": {"Vzz_1e21_V_per_m2": 2.77, "asymmetry": 0.03, "isotope": "2H", "quadrupole_coupling_size_MHz": 0.192, "highest_NQR_line_MHz": 0.145}, "H3": {"Vzz_1e21_V_per_m2": 2.74, "asymmetry": 0.02, "isotope": "2H", "quadrupole_coupling_size_MHz": 0.19, "highest_NQR_line_MHz": 0.143}, "H4": {"Vzz_1e21_V_per_m2": 2.73, "asymmetry": 0.02, "isotope": "2H", "quadrupole_coupling_size_MHz": 0.188, "highest_NQR_line_MHz": 0.142}, "H5": {"Vzz_1e21_V_per_m2": 2.74, "asymmetry": 0.02, "isotope": "2H", "quadrupole_coupling_size_MHz": 0.189, "highest_NQR_line_MHz": 0.143}, "H6": {"Vzz_1e21_V_per_m2": 2.71, "asymmetry": 0.02, "isotope": "2H", "quadrupole_coupling_size_MHz": 0.187, "highest_NQR_line_MHz": 0.142}, "H7": {"Vzz_1e21_V_per_m2": 2.71, "asymmetry": 0.03, "isotope": "2H", "quadrupole_coupling_size_MHz": 0.187, "highest_NQR_line_MHz": 0.142}, "H8": {"Vzz_1e21_V_per_m2": 2.73, "asymmetry": 0.02, "isotope": "2H", "quadrupole_coupling_size_MHz": 0.188, "highest_NQR_line_MHz": 0.142}, "H9": {"Vzz_1e21_V_per_m2": 2.71, "asymmetry": 0.03, "isotope": "2H", "quadrupole_coupling_size_MHz": 0.187, "highest_NQR_line_MHz": 0.142}, "H10": {"Vzz_1e21_V_per_m2": 2.71, "asymmetry": 0.02, "isotope": "2H", "quadrupole_coupling_size_MHz": 0.187, "highest_NQR_line_MHz": 0.142}, "H11": {"Vzz_1e21_V_per_m2": 2.71, "asymmetry": 0.02, "isotope": "2H", "quadrupole_coupling_size_MHz": 0.187, "highest_NQR_line_MHz": 0.142}, "H12": {"Vzz_1e21_V_per_m2": 2.7, "asymmetry": 0.03, "isotope": "2H", "quadrupole_coupling_size_MHz": 0.187, "highest_NQR_line_MHz": 0.142}, "H13": {"Vzz_1e21_V_per_m2": 2.73, "asymmetry": 0.03, "isotope": "2H", "quadrupole_coupling_size_MHz": 0.189, "highest_NQR_line_MHz": 0.143}, "H14": {"Vzz_1e21_V_per_m2": 2.79, "asymmetry": 0.02, "isotope": "2H", "quadrupole_coupling_size_MHz": 0.193, "highest_NQR_line_MHz": 0.146}, "H15": {"Vzz_1e21_V_per_m2": 2.58, "asymmetry": 0.05, "isotope": "2H", "quadrupole_coupling_size_MHz": 0.178, "highest_NQR_line_MHz": 0.136}, "H16": {"Vzz_1e21_V_per_m2": 2.8, "asymmetry": 0.02, "isotope": "2H", "quadrupole_coupling_size_MHz": 0.194, "highest_NQR_line_MHz": 0.146}, "H17": {"Vzz_1e21_V_per_m2": 2.58, "asymmetry": 0.06, "isotope": "2H", "quadrupole_coupling_size_MHz": 0.178, "highest_NQR_line_MHz": 0.136}, "H18": {"Vzz_1e21_V_per_m2": 2.77, "asymmetry": 0.03, "isotope": "2H", "quadrupole_coupling_size_MHz": 0.191, "highest_NQR_line_MHz": 0.145}, "H19": {"Vzz_1e21_V_per_m2": 2.81, "asymmetry": 0.02, "isotope": "2H", "quadrupole_coupling_size_MHz": 0.194, "highest_NQR_line_MHz": 0.147}, "H20": {"Vzz_1e21_V_per_m2": 2.77, "asymmetry": 0.03, "isotope": "2H", "quadrupole_coupling_size_MHz": 0.191, "highest_NQR_line_MHz": 0.145}, "O1": {"Vzz_1e21_V_per_m2": -14.4, "asymmetry": 0.03, "Vzz_axis": "at 89° to its shortest bond (to C)", "isotope": "17O", "quadrupole_coupling_size_MHz": 8.89, "highest_NQR_line_MHz": 2.67}, "O2": {"Vzz_1e21_V_per_m2": -14.2, "asymmetry": 0.05, "Vzz_axis": "at 88° to its shortest bond (to C)", "isotope": "17O", "quadrupole_coupling_size_MHz": 8.8, "highest_NQR_line_MHz": 2.64}, "O3": {"Vzz_1e21_V_per_m2": 14.5, "asymmetry": 0.41, "Vzz_axis": "at 36° to its shortest bond (to C)", "isotope": "17O", "quadrupole_coupling_size_MHz": 8.98, "highest_NQR_line_MHz": 2.61}, "O4": {"Vzz_1e21_V_per_m2": 14.3, "asymmetry": 0.47, "Vzz_axis": "at 36° to its shortest bond (to C)", "isotope": "17O", "quadrupole_coupling_size_MHz": 8.84, "highest_NQR_line_MHz": 2.55}}}, "ground_state": {"method": "r²SCAN+rVV10", "program": "dft", "energy_above_hull_meV_per_atom": 120, "magnetic_order": "none"}, "notes_on_the_results": {"notes": ["By Löwdin's projections, O1's p orbital along the axis of Vzz holds 1.80 electrons, and the two across it 1.48 each on average; O3's p orbital along the axis of Vzz holds 1.28 electrons, and the two across it 1.70 each on average; O4's p orbital along the axis of Vzz holds 1.28 electrons, and the two across it 1.69 each on average. These counts move charge from anions to cations, so they compare only between sites with like neighbours, and to about 0.03 electron. In our tests such counts followed large changes of a gradient, but not always those of about 10%.", "Where the asymmetry is near 1, Vzz's sign and axis say little.", "The remaining notes are on the crystal's structure and ground state.", "Its volume ends 5% smaller than in the measured structure from which it began. The calculation leaves out thermal and zero-point expansion."]}, "run_times": {"this_property": ["r²SCAN+rVV10 single point with electric field gradients (74 atoms, 72 k-points): 34 s on 16 vCPUs (Intel Xeon).", "r²SCAN+rVV10 single point (74 atoms, 72 k-points): 45 s on 16 vCPUs (AMD EPYC).", "Together these used 21 vCPU-minutes."]}}